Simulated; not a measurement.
{"formula": "Ir4Al", "space_group": "I4/m", "property": "orbital make-up of the electronic states", "method": {"name": "r²SCAN, with Löwdin's projections of the states", "program": "our DFT code", "known_error": "In our tests on 61 crystals, our DFT code and VASP agreed within 0.05 eV on a centre and 1 point on a share nine times in ten, but another choice of orbitals often changes a share by 10 to 60% of itself, and typically moves a centre by 0.1 eV, or by 0.3 for an early metal's d and 0.7 for a metal's p."}, "notes": ["Our DFT code projects the states on free atoms' orbitals, made orthogonal by Löwdin's method, and our own script averages over energy, so counts and shares are approximate.", "A shell's centre is the mean energy of the middle 80% of its filled states, over all its element's atoms, and its marks are the means around their 10% and 90% points. Its count includes its share of the bonds, so a formally empty shell has one too.", "Energies are from the Fermi level, and states are counted down to −12 eV, or −17 for Al 3p. A shell may have gaps between its marks, so its centre is a mean and needn't be a level. Weight in a distant band can pull a mark far out, and the centre too.", "Densities of states are of both spins, and are converged to about 5%, except beside narrow peaks and in dips. Those at the Fermi level are averaged over about 0.1 eV, so beside a steep edge they take in its tail.", "The rest of the states lies in shells that aren't named, such as most elements' outer s, or in no orbital, as between the atoms. Most metals' empty p shells aren't projected on, so their neighbours' counts and shares take in part of that weight.", "These states are calculated without spin–orbit coupling, which would split Ir 5d."], "structure": {"cell": {"a": 6.041, "c": 3.861}, "sites": [["Ir", "8h", 0.1959, 0.3975, 0], ["Al", "2a", 0, 0, 0]], "relaxed_in": "r²SCAN", "starting_structure": "a calculated one from the Alexandria database"}, "values": {"filled_shells": {"Ir 5d": {"electrons_per_atom": 7.9, "centre_eV": -3.7, "lower_mark_eV": -6.7, "upper_mark_eV": -0.9}, "Al 3p": {"electrons_per_atom": 2.3, "centre_eV": -4.94, "lower_mark_eV": -8.2, "upper_mark_eV": -1.6}}, "states_at_the_fermi_level_per_eV_per_atom": 0.83, "mean_states_per_eV_per_atom_in_ranges_from_the_fermi_level": {"−1.5 to 0 eV": 0.89, "−0.3 to 0 eV": 0.67, "0 to 0.3 eV": 0.64, "0 to 1.5 eV": 0.73}, "shares_at_the_fermi_level_percent": {"Ir 5d": 91, "Al 3p": 3, "the rest": 6}, "states_at_the_fermi_level_per_eV_per_atom_of_its_element": {"Ir 5d": 0.94, "Al 3p": 0.12}}, "ground_state": {"method": "r²SCAN", "program": "our DFT code", "energy_above_hull_meV_per_atom": 87, "magnetic_order": "none"}, "notes_on_the_results": {"notes": ["Within 1.5 eV of the Fermi level the density of states, per eV and atom and averaged over about 0.1 eV, is highest (1.35) at −0.75 eV. Within 1.5 eV of the Fermi level it is lowest (0.46) at +0.35 eV."]}, "run_times": {"this_property": ["Our DFT code, r²SCAN single point with density of states (5 atoms, 11×11×11 k-mesh, 20×20×20 k-mesh for the density of states): 13 s on 16 vCPUs (AMD EPYC)."]}}